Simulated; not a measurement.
{"formula": "NiAu2F8", "space_group": "C2", "property": "effective masses", "method": {"name": "r²SCAN+U+rVV10 without spin–orbit coupling or phonons, as the bare bands' conductivity masses, averaged over each edge's carriers at 300 K", "program": "The DFT code and BoltzTraP2 26.3.1"}, "notes": ["The layers lie in the ab plane.", "A carrier's mass is the harmonic mean over directions.", "The distance to the next band is the least at one k-point, among the states within 0.1 eV of the edge.", "Spin–orbit coupling on its heavy atoms can change the masses markedly.", "The moments are held in their order, which a real crystal may have lost at 300 K. Another order, even of nearly the same energy, can halve or double a heavy mass.", "Values are capped at 50 mₑ. A heavier mass is only rough, and the interpolation's noise can make it far too light.", "These masses can depend strongly on the U, and with the same U two codes differed by a quarter in one of our tests. Real carriers in such a crystal may hop as small polarons, which are left out.", "The remaining notes are on the crystal's structure and ground state.", "In our tests on five chlorides and bromides, the gap in r²SCAN with a U was up to 1.5 eV too narrow. We have tested no fluoride, whose gap may be several eV too narrow.", "With spin–orbit coupling a gap in r²SCAN+U+rVV10 is usually too narrow, so it needn't be nearer the real one than the gap without.", "r²SCAN+U+rVV10 can choose the wrong magnetic order, or give one to a crystal that really has none."], "caution": "Some of these results are doubtful; see the notes after them.", "values": {"electron_mass_mₑ": 2.4, "electron_masses_by_direction_mₑ": {"along a": 1.3, "along b": 2.3, "normal to the ab plane": "over 50"}, "electron_mass_within_layers_mₑ": 1.6, "electron_density_of_states_mass_mₑ": 6.3, "effective_density_of_conduction_states_at_300_K_per_cm3": 3.9e+20, "distance_to_the_next_conduction_band_of_its_spin_eV": 0.02, "hole_mass_mₑ": 9.0, "hole_masses_by_direction_mₑ": {"along c": 3.9, "along b": 18, "normal to the bc plane": 46}, "hole_mass_within_layers_mₑ": 25, "hole_density_of_states_mass_mₑ": 14, "effective_density_of_valence_states_at_300_K_per_cm3": 1.3e+21, "distance_to_the_next_valence_band_of_its_spin_eV": 0.0}, "structure": {"cell": {"a": 11.191, "b": 5.324, "c": 5.1, "beta": 92.6}, "sites": [["Ni", "2a", 0, 0, 0], ["Au", "4c", 0.1894, 0.4461, 0.7652], ["F", "4c", 0.0408, 0.2647, 0.7454], ["F", "4c", 0.0924, 0.7566, 0.7872], ["F", "4c", 0.1559, 0.1103, 0.2077], ["F", "4c", 0.221, 0.6434, 0.2714]], "relaxed_in": "r²SCAN+U+rVV10 (U = 2.4 eV on Ni)", "starting_structure": "a calculated one from the Alexandria database"}, "ground_state": {"method": "r²SCAN+U+rVV10", "program": "dft", "energy_above_hull_meV_per_atom": 48, "magnetic_order": "antiferromagnetic"}, "notes_on_the_results": {"notes": ["Electrons: 1.26 mₑ along a, 2.26 along b and 200 normal to the ab plane, with a harmonic mean of 2.42. Within the layers the mass runs from 1.26 mₑ along a to 2.26 along b, with a harmonic mean of 1.62. Their density-of-states mass, with all bands and valleys, is 6.27 mₑ. At the edge's own wavevector, the next band of its spin lies 0.03 eV higher. Among the states within 0.1 eV of the edge, that vertical distance falls to about 0.02 eV.", "The magnetic cell is twice as large as the crystal's primitive cell. That folds the bands, so the next band can be the same one, brought from another wavevector.", "A check of the slopes at some points suggests that the interpolation makes the holes about 10% too heavy.", "The remaining notes are on the crystal's structure and ground state.", "The crystal lies 48 meV per atom above another structure of this formula, a measured one (COD 1510404) in space group P2_1/c."], "on_the_method": {"known_error": "We have no test on magnets or on bands as narrow as its holes', whose masses depend strongly on the functional and the U, and whose real carriers often hop as small polarons."}}, "run_times": {"this_property": ["r²SCAN+U+rVV10 single point with band energies, 7 runs (22 atoms, 144 k-points, spin-polarised): from 26 s (bands at 1 k-point) to 2.6 min (bands at 320 k-points) on 16 vCPUs (AMD EPYC), summing to 11 min.", "BoltzTraP2, band interpolation and Boltzmann transport (22 atoms, 24 bands, 604 irreducible k-points): 46 s on 4 vCPUs (Intel Xeon).", "Together these used 3.0 vCPU-hours."]}}